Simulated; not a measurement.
{"formula": "CaSe", "space_group": "Fm-3m", "property": "barrier to an atom's migration", "of": {"atom": "Se", "mechanism": "interstitial", "path": "the easiest that leads in all three directions"}, "method": {"name": "r²SCAN+rVV10 in a supercell, on paths from nudged elastic bands in the learned potential PET-MAD", "program": "The DFT code, with UPET 0.3.1 and ASE 3.30 for the paths", "known_error": "For insulators' own interstitials we have compared only four barriers with measurements, and plain r²SCAN was 0.2 to 0.4 eV too low for F in three fluorites, and 0.06 for Ag in AgBr."}, "notes": ["The barrier is the least energy, above the lowest form of one isolated interstitial, at which the hops that were found join into one network in three directions. The energy to make the interstitial, its binding to other defects, and zero-point motion are left out.", "The supercell has 54 atoms and repeats every 12.5 Å, with the crystal's lattice held. The supercell is neutral, but its interstitial may pass charge to the crystal's bands, and a real one may be charged.", "The potential's own figures, the hops' lengths and the size corrections come from structures that the learned potential PET-MAD relaxed and DFT didn't. The potential was trained on r²SCAN.", "Each energy has its own size correction, for the strain between the defect and its periodic copies, which the potential finds in a cell of 324 atoms.", "For such a defect a potential can be much farther from DFT than for a simple ion in a salt.", "The search follows a limited number of forms and hops, and can miss a lower path.", "Fixed settings of the search for hops, unless a run says otherwise: BFGS relaxes the defect's forms to 0.015 eV/Å or for 150 steps, whichever comes first. Each hop is first relaxed halfway along, in up to 5 of the roomiest ways past the atoms in between. Only hops that may bear on a barrier, and a few more, get a band, by one of those ways. Another way gets one only if its middle lies below that band's top, so a lower way can be missed. A band starts with 5 to 9 images between its ends, and has springs of 1 eV/Å² and the improved tangent. FIRE moves it to 0.3 eV/Å or for 25 steps, and then, with its top image climbing and looser limits for the others, to 0.04 eV/Å or for 80 steps. A band that passes a resting place is split there. A top image that hasn't settled is then moved on its own, by BFGS. A hop is given up if its ends relax to other places, if over 0.12 eV/Å is left on its top image, or if an atom jumps over 2.2 Å between images. In a larger cell BFGS relaxes each form and saddle to 0.01 eV/Å or for 110 steps, with a saddle kept from moving along its unstable mode, or along its band if none is found. It counts as lost there if its fastest atom's distance to one of its 4 nearest neighbours changes by over 0.3 Å. Any band still running 120 minutes into the search is stopped, and so is any relaxation at 180 minutes.", "Fixed settings of the denser bands in PET-MAD: up to 12 hops that still have no saddle, and may decide the easiest path or the barrier that was asked for, get such bands from two starts, and keep the lower. Those have 7 to 35 images between their ends, whatever number the run has set, and springs of 5 eV/Å². FIRE moves them whole for up to 250 steps, and only then do their top images climb, by BFGS. They are given up 220 minutes into the search, and in this potential the search's other two limits on time are 180 minutes longer than usual.", "Fixed settings of DFT's correction of a hop: it takes up to 10 quasi-Newton steps, which start from the potential's force constants and move no atom over 0.2 Å. They end once the next is predicted to change the energy by under 0.02 eV, or 0.06 after the last that is allowed, and that change is added. A saddle whose first forces reach 0.15 eV/Å (rms) is also tested by a step off it, if any step is left.", "The remaining notes are on the crystal's structure and ground state.", "The gap in r²SCAN+rVV10 is typically 20 to 30% too narrow, by our tests."], "values": {"barrier_in_all_three_directions_eV": 0.38, "hops_calculated_in_DFT": [{"between": "two like forms of the interstitial", "atoms_move_by_Å": [1.85, 1.18, 1.15], "saddle_above_the_lowest_form_eV": 0.19}, {"between": "two like forms of the interstitial", "only_turns_in_place": true, "atoms_move_by_Å": [1.18, 1.15], "saddle_above_the_lowest_form_eV": 0.38}], "neighbours_of_the_atom_that_moves_farthest": {"at_the_limiting_saddle": "3 Ca at 2.70 to 2.74 Å and 1 Se at 2.30 Å", "nearest_other_atom_there": "Se at 3.34 Å", "nearest_Ca_there_had_they_not_moved": "2.42 to 2.55 Å"}, "size_correction_in_the_barrier_eV": -0.05, "by_the_learned_potential_alone": {"barrier_in_all_three_directions_eV": 0.31, "energies_along_the_limiting_hop_without_size_correction_eV": [0.0, 0.13, 0.3, 0.36, 0.29, 0.13, 0.01], "limiting_hop_bows_by_Å": 0.3}}, "structure": {"cell": {"a": 5.908}, "sites": [["Ca", "4a", 0, 0, 0], ["Se", "4b", 0.5, 0.5, 0.5]], "relaxed_in": "r²SCAN+rVV10", "starting_structure": "a measured one from the Crystallography Open Database"}, "ground_state": {"method": "r²SCAN+rVV10", "program": "dft", "energy_above_hull_meV_per_atom": 0, "magnetic_order": "none"}, "notes_on_the_results": {"notes": ["As the potential relaxes it, without DFT, the interstitial is a pair of Se atoms 2.33 Å apart, in place of one on a site of Se.", "For the lowest interstitial and the other saddle, DFT's energy is that of a structure which the potential relaxed and DFT didn't, since DFT's forces on it were already small.", "The interstitial and the saddle were both started with a spin, and ended with none.", "On the potential's interstitial and saddle, r²SCAN+rVV10 found forces of 0.04 eV/Å (rms). Relaxing the saddle in r²SCAN+rVV10 moved atoms by up to 0.14 Å. That took 1 step for the saddle.", "The easiest path, which crosses the crystal along ⟨110⟩, or along a like direction in a separate row, takes 0.19 eV, by a calculation that rests partly on structures which only the potential relaxed.", "In the supercell the potential has 0.24 eV for the saddle that limits its own easiest path, and on the same structures, with no atom moved, a second potential, PET-OMat, has 0.14 eV."]}, "run_times": {"this_property": ["The learned potential PET-MAD, relaxations and nudged elastic bands for an interstitial's hops, then single points of the smaller cell in PET-OMat (55 atoms, at least 4 paths, minima and saddles relaxed again with 325 atoms): 2.5 min on 16 vCPUs (AMD EPYC).", "The learned potential PET-MAD, finite-difference Hessian to precondition DFT's steps, 3 runs (55 atoms): 35 to 40 s each on 4 vCPUs (AMD EPYC), summing to 1.9 min.", "r²SCAN+rVV10 single point, 4 runs (55 atoms, 1 k-point, spin-polarised): 18 to 24 s each on 16 vCPUs (AMD EPYC), summing to 83 s.", "Together these used 70 vCPU-minutes."]}}